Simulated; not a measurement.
{"material": "amorphous SiO₂/largely crystalline HfO₂ with an oxide layer of 50% Mo and 50% Ti", "family": "dipole layers between amorphous silica and largely crystalline hafnia", "design": {"dopant": "Mo", "codopant": "Ti", "share": 50}, "added_cations_1e14_per_cm2": {"Mo": 3.63, "Ti": 3.63}, "method": "Learned potentials made this structure. NEP89 quenched the two films, and PET-MAD relaxed them, and then, with every mass set to 25 u, melted the middle of the stack at 5000 K, held it at 3200 K for 4.5 ps, cooled it to 1400 K in 9 ps and then to 100 K, and relaxed it. r²SCAN at 500 eV (PAW, Γ point, dipole correction) then relaxed it for up to 12 steps, towards 0.12 eV/Å. Atoms tagged 0 stayed where the potentials put them, and those tagged 2 moved as one body. The undoped stacks' and crystalline oxides' values were calculated beforehand in the DFT code, with the same PAW files. A threshold shift is the vacuum step of a blank, which is the same stack with a layer of HfO₂, less this stack's.", "check_against_measurements": "This method missed its check: for six elements, differences between mean shifts were 0.32 V off, where 0.25 was allowed and predicting no change gives 0.44. That supports a large change's direction, and not its size. The other quantities are unchecked. No measured shift was compared for Mo. Measured with Ti alone, in other stacks: about +0.25 V for 1 nm of its oxide (Maeng et al., Applied Physics Letters 96, 082905, 2010).", "limits": "There is no silicon channel, gate metal or fixed charge, and the layer was put at the interface by hand. The potentials have no explicit long-range electrostatics. PET-MAD's energies favour large dipoles more than r²SCAN's do, so it probably exaggerates differences between layers. The slab's free faces can set its gap. The melt's height is fixed by an assumed volume for each oxide, which the added thickness mostly repeats.", "note": "This is one small glass. Its step scatters from glass to glass by 0.6 to 1.2 V, depending on the layer, so only the mean of many is a prediction. A state's shares are as the DFT code divides it among the atoms, and another division would give other shares.", "zero_of_the_shifts": "The blank only adds HfO₂ to HfO₂, which should shift nothing, yet its vacuum step lies 0.26 ± 0.05 V from that of the stack with no layer, for an unknown cause. So the zero of these shifts is unsure by about that much, and those from the blank were mostly more negative than the measured ones.", "threshold_shift_of_all_cells_V": {"mean": -0.268, "standard_error": 0.067, "cells": 127, "mean_from_the_stack_with_no_layer": -0.002}, "r2SCAN": {"vacuum_step_hafnia_less_silica_eV": -0.501, "slab_gap_eV": 2.0, "highest_filled_state_shares": {"Si": 0.0, "O": 0.94, "Hf": 0.05, "Mo": 0.0, "Ti": 0.01}, "lowest_empty_state_shares": {"Si": 0.0, "O": 0.36, "Hf": 0.02, "Mo": 0.57, "Ti": 0.06}, "threshold_shift_V": -0.895, "largest_force_left_eV_per_angstrom": 0.94, "dopants": {"Mo": {"effective_coordination_number": 4.15, "oxygen_bond_angstrom": 1.807, "share_of_its_oxygens_on_Si": 0.06, "share_of_its_oxygens_on_Hf": 0.67}, "Ti": {"effective_coordination_number": 4.37, "oxygen_bond_angstrom": 1.874, "share_of_its_oxygens_on_Si": 0.0, "share_of_its_oxygens_on_Hf": 0.76}}, "Si_O_Si_bridges": 48, "oxygens_on_one_Si": 1, "O_O_bonds": 0}, "structure_from_the_learned_potentials": {"cell_angstrom": [10.5, 10.5, 30.0], "elements": "Si O O Si O O O O O O O O O O Si O O O O Si O Si O Si O O O Si O O Si O Si Si O O O O O Si O O Si Si Si Si Si O O O O O O Si Si O O O Si Si Si Si O O O O O O Si Si O O O O Hf O O Hf Hf O O Hf O O O O O Hf Hf O O Hf Hf O O Hf O O O O O Hf O O O Hf Hf Hf O O Hf O O O Hf O O O O O O O O Hf O Hf Hf Hf Hf O O O O O O O O Hf Hf Hf Hf O O O O O O Mo O O O O Ti O Mo Ti O O Mo O Ti O O O Ti O O O O O Mo O", "tags": "1001111100110100100000001010110110011001000101000001100100111100111110012212212222211111122211212111212122211212122211221122112121112212122211111111111111111111111111111111", "positions_angstrom": [[5.346, 5.186, 9.995], [6.033, 1.217, 6.382], [3.886, 8.082, 8.698], [2.973, 4.098, 11.732], [1.223, 1.019, 12.048], [1.095, 8.729, 18.726], [10.29, 0.19, 9.959], [6.701, 4.42, 10.489], [4.447, 2.524, 8.109], [1.002, 2.716, 5.345], [3.332, 2.615, 12.413], [7.774, 2.202, 11.373], [8.086, 0.843, 8.068], [1.561, 7.803, 9.871], [3.244, 1.565, 8.638], [6.092, 9.52, 7.914], [1.398, 4.034, 11.368], [9.304, 9.105, 8.117], [6.905, 5.936, 6.111], [1.547, 9.244, 5.949], [5.449, 5.414, 8.361], [9.769, 4.477, 8.578], [0.288, 3.91, 7.478], [2.596, 6.413, 6.072], [6.451, 0.298, 12.445], [10.462, 9.365, 5.67], [7.854, 10.186, 10.317], [6.982, 0.121, 7.084], [3.167, 4.882, 13.109], [3.964, 4.404, 10.473], [2.14, 1.703, 5.96], [5.152, 6.281, 13.592], [4.571, 7.124, 12.288], [4.805, 9.402, 8.885], [7.857, 9.764, 6.016], [8.888, 3.36, 9.342], [2.988, 7.441, 12.066], [8.753, 5.523, 7.888], [1.642, 5.239, 5.474], [2.755, 1.279, 11.699], [5.622, 3.816, 6.209], [9.032, 7.354, 6.053], [8.516, 5.862, 6.324], [7.832, 0.62, 11.658], [4.952, 2.414, 6.558], [0.1, 10.463, 11.573], [9.152, 8.893, 6.482], [4.192, 6.049, 6.053], [2.104, 0.169, 5.408], [2.278, 7.878, 5.367], [9.487, 4.816, 5.463], [2.816, 1.745, 10.155], [0.737, 9.025, 11.955], [5.515, 5.344, 6.725], [2.284, 7.912, 8.449], [5.283, 9.589, 10.384], [2.138, 6.531, 7.627], [2.01, 1.713, 7.596], [8.925, 10.351, 9.097], [1.486, 7.68, 11.479], [0.147, 5.064, 11.226], [8.102, 3.636, 10.745], [3.814, 0.082, 8.476], [1.738, 9.137, 7.553], [0.076, 5.359, 9.647], [6.781, 0.273, 16.196], [5.231, 6.541, 10.915], [3.736, 0.104, 12.168], [5.188, 9.925, 11.941], [0.465, 4.179, 5.888], [3.65, 2.209, 5.611], [5.258, 8.53, 12.705], [7.312, 10.086, 24.588], [2.064, 3.075, 24.606], [1.173, 4.92, 20.326], [2.065, 10.08, 24.594], [4.508, 6.572, 24.655], [2.1, 8.414, 20.493], [5.937, 3.076, 23.114], [9.752, 3.079, 24.652], [7.312, 3.083, 24.582], [0.692, 10.081, 23.122], [9.754, 6.582, 24.646], [7.858, 10.48, 18.615], [8.66, 6.652, 21.062], [3.356, 10.258, 20.418], [3.971, 8.02, 15.188], [7.877, 4.926, 20.584], [7.428, 1.184, 20.381], [2.064, 6.582, 24.604], [4.508, 3.07, 24.65], [0.694, 3.082, 23.131], [5.029, 6.375, 19.169], [2.993, 5.571, 19.704], [10.077, 4.83, 22.836], [3.375, 3.452, 14.567], [2.1, 8.328, 22.642], [4.09, 9.443, 17.509], [8.77, 10.044, 20.882], [1.977, 2.212, 14.926], [7.349, 8.33, 22.637], [1.7, 1.334, 16.679], [10.075, 8.332, 22.83], [1.164, 1.07, 18.776], [2.104, 4.833, 22.649], [8.607, 8.331, 24.219], [3.356, 1.323, 24.227], [9.985, 10.24, 19.217], [4.51, 4.509, 18.205], [7.35, 4.838, 22.633], [4.966, 9.76, 19.374], [4.507, 10.073, 24.652], [6.805, 3.09, 20.811], [9.753, 10.081, 24.645], [8.603, 1.33, 24.216], [7.347, 1.331, 22.63], [1.029, 3.03, 21.067], [6.043, 6.415, 20.899], [10.076, 1.334, 22.832], [4.821, 1.324, 22.831], [5.713, 1.192, 19.066], [9.124, 8.272, 19.016], [4.826, 4.827, 22.839], [3.356, 8.322, 24.228], [9.1, 4.172, 17.318], [7.742, 8.285, 20.558], [8.604, 4.83, 24.219], [2.134, 1.389, 20.533], [5.938, 10.076, 23.12], [1.992, 9.978, 16.023], [6.383, 8.219, 18.784], [3.99, 7.968, 19.888], [2.1, 1.335, 22.642], [4.824, 8.324, 22.837], [2.943, 4.691, 16.019], [7.314, 6.582, 24.598], [3.62, 2.583, 19.994], [0.695, 6.581, 23.127], [5.943, 6.577, 23.125], [3.359, 4.824, 24.232], [7.789, 9.108, 17.245], [6.205, 9.952, 20.969], [0.953, 6.786, 21.036], [5.117, 2.414, 14.72], [1.07, 7.622, 16.214], [6.609, 3.196, 16.988], [7.934, 2.291, 14.622], [6.634, 1.962, 15.626], [9.669, 4.388, 19.855], [9.228, 0.239, 12.404], [9.725, 9.487, 17.029], [3.55, 1.99, 17.279], [4.631, 2.639, 18.545], [0.609, 6.158, 18.392], [6.002, 6.788, 15.182], [2.712, 5.061, 17.775], [0.535, 6.452, 11.952], [1.411, 3.813, 18.414], [10.388, 7.522, 17.553], [5.544, 6.452, 16.837], [7.624, 4.965, 17.079], [3.137, 6.942, 17.552], [9.191, 4.461, 11.671], [10.336, 2.016, 16.869], [10.153, 2.966, 18.389], [8.745, 6.934, 16.94], [7.239, 5.507, 15.169], [0.874, 10.089, 20.95], [7.02, 5.374, 18.754], [9.243, 1.782, 19.527], [2.96, 8.483, 16.505], [6.898, 8.278, 15.335]]}, "structure_after_r2SCAN": {"cell_angstrom": [10.5, 10.5, 30.0], "elements": "Si O O Si O O O O O O O O O O Si O O O O Si O Si O Si O O O Si O O Si O Si Si O O O O O Si O O Si Si Si Si Si O O O O O O Si Si O O O Si Si Si Si O O O O O O Si Si O O O O Hf O O Hf Hf O O Hf O O O O O Hf Hf O O Hf Hf O O Hf O O O O O Hf O O O Hf Hf Hf O O Hf O O O Hf O O O O O O O O Hf O Hf Hf Hf Hf O O O O O O O O Hf Hf Hf Hf O O O O O O Mo O O O O Ti O Mo Ti O O Mo O Ti O O O Ti O O O O O Mo O", "tags": "1001111100110100100000001010110110011001000101000001100100111100111110012212212222211111122211212111212122211212122211221122112121112212122211111111111111111111111111111111", "positions_angstrom": [[5.312, 5.183, 9.979], [6.033, 1.217, 6.382], [3.886, 8.082, 8.698], [2.982, 4.113, 11.526], [1.326, 1.026, 12.071], [1.112, 9.944, 18.503], [10.303, 0.315, 9.926], [6.687, 4.462, 10.478], [4.447, 2.524, 8.109], [1.002, 2.716, 5.345], [3.359, 2.778, 12.382], [7.623, 2.19, 11.295], [8.086, 0.843, 8.068], [1.511, 7.807, 9.841], [3.244, 1.565, 8.638], [6.092, 9.52, 7.914], [1.374, 4.062, 11.394], [9.304, 9.105, 8.117], [6.905, 5.936, 6.111], [1.547, 9.244, 5.949], [5.449, 5.414, 8.361], [9.769, 4.477, 8.578], [0.288, 3.91, 7.478], [2.596, 6.413, 6.072], [6.538, 0.129, 12.483], [10.462, 9.365, 5.67], [7.906, 10.151, 10.317], [6.982, 0.121, 7.084], [3.378, 5.315, 12.561], [3.938, 4.313, 10.236], [2.14, 1.703, 5.96], [4.748, 6.459, 13.908], [4.275, 6.923, 12.373], [4.805, 9.402, 8.885], [7.857, 9.764, 6.016], [8.871, 3.36, 9.327], [2.875, 7.749, 12.076], [8.753, 5.523, 7.888], [1.642, 5.239, 5.474], [2.864, 1.361, 11.751], [5.622, 3.816, 6.209], [9.032, 7.354, 6.053], [8.516, 5.862, 6.324], [7.828, 0.619, 11.635], [4.952, 2.414, 6.558], [0.123, 10.586, 11.545], [9.152, 8.893, 6.482], [4.192, 6.049, 6.053], [2.104, 0.169, 5.408], [2.278, 7.878, 5.367], [9.487, 4.816, 5.463], [2.86, 1.746, 10.17], [0.571, 9.075, 11.874], [5.515, 5.344, 6.725], [2.284, 7.912, 8.449], [5.262, 9.535, 10.406], [2.138, 6.531, 7.627], [2.01, 1.713, 7.596], [8.952, 10.371, 9.089], [1.381, 7.758, 11.451], [0.117, 5.084, 11.23], [8.062, 3.628, 10.724], [3.814, 0.082, 8.476], [1.738, 9.137, 7.553], [0.081, 5.351, 9.644], [6.983, 1.523, 16.028], [5.081, 6.459, 10.988], [3.874, 0.204, 12.229], [5.219, 9.826, 11.983], [0.465, 4.179, 5.888], [3.65, 2.209, 5.611], [5.249, 8.373, 12.729], [7.207, 11.225, 24.415], [1.959, 4.214, 24.432], [1.046, 6.048, 20.189], [1.959, 11.219, 24.42], [4.402, 7.711, 24.481], [2.035, 9.561, 20.299], [5.831, 4.214, 22.941], [9.646, 4.218, 24.478], [7.206, 4.222, 24.408], [0.586, 11.22, 22.948], [9.648, 7.721, 24.472], [7.453, 11.288, 18.619], [8.488, 7.797, 20.874], [3.244, 11.432, 20.022], [3.744, 9.055, 14.927], [7.751, 6.068, 20.407], [7.26, 2.333, 20.229], [1.958, 7.721, 24.431], [4.402, 4.209, 24.476], [0.588, 4.221, 22.957], [4.975, 7.486, 19.012], [2.878, 6.714, 19.538], [9.971, 5.969, 22.663], [3.503, 4.608, 14.552], [1.995, 9.467, 22.469], [4.167, 10.503, 17.219], [8.666, 11.286, 20.753], [2.052, 3.38, 14.816], [7.243, 9.469, 22.464], [1.587, 2.502, 16.511], [9.97, 9.47, 22.657], [0.916, 2.329, 18.631], [1.998, 5.972, 22.476], [8.501, 9.47, 24.046], [3.251, 2.462, 24.054], [9.868, 11.414, 19.087], [4.426, 5.605, 18.065], [7.245, 5.977, 22.459], [4.947, 10.863, 19.125], [4.402, 11.212, 24.479], [6.652, 4.237, 20.652], [9.648, 11.22, 24.471], [8.498, 2.469, 24.042], [7.242, 2.47, 22.457], [0.881, 4.146, 20.894], [5.892, 7.445, 20.738], [9.97, 2.472, 22.658], [4.715, 2.462, 22.657], [5.595, 2.387, 18.904], [9.267, 9.4, 19.067], [4.72, 5.966, 22.666], [3.25, 9.461, 24.054], [9.221, 5.561, 17.136], [7.667, 9.496, 20.368], [8.498, 5.969, 24.046], [2.009, 2.518, 20.379], [5.832, 11.215, 22.946], [1.954, 11.151, 15.892], [6.273, 9.175, 18.608], [3.927, 9.113, 19.713], [1.995, 2.474, 22.469], [4.718, 9.463, 22.663], [2.813, 5.791, 15.921], [7.208, 7.72, 24.425], [3.498, 3.781, 20.044], [0.589, 7.72, 22.954], [5.837, 7.716, 22.951], [3.254, 5.962, 24.059], [7.622, 10.246, 16.973], [6.056, 11.082, 20.817], [0.87, 7.935, 20.855], [5.139, 3.465, 14.71], [0.936, 8.847, 16.108], [6.913, 4.488, 16.577], [7.91, 3.406, 14.134], [6.801, 3.18, 15.373], [9.547, 5.488, 19.702], [9.267, 0.436, 12.373], [9.533, 10.761, 17.009], [3.338, 3.091, 17.336], [4.437, 3.793, 18.57], [0.516, 7.333, 18.257], [5.803, 7.862, 14.944], [2.596, 6.221, 17.671], [0.502, 6.48, 11.946], [1.305, 4.981, 18.294], [10.325, 8.748, 17.502], [5.405, 7.469, 16.578], [7.734, 6.32, 16.857], [3.032, 8.085, 17.378], [9.171, 4.438, 11.638], [10.257, 3.306, 16.607], [10.038, 4.121, 18.195], [8.609, 8.266, 16.836], [7.266, 6.84, 14.93], [0.791, 11.228, 20.771], [6.97, 6.471, 18.527], [8.922, 2.87, 19.108], [2.886, 9.612, 16.319], [6.536, 9.463, 15.195]]}, "run_times": ["melt and quench of 2 cells with the learned potential PET-MAD, 64 runs (172 atoms): 2,129 to 6,232 s each on 4 vCPUs (AMD EPYC, Intel Xeon).", "r²SCAN relaxation, 128 runs (172 atoms): 163 to 1,168 s each on 16 vCPUs (AMD EPYC, Intel Xeon).", "HSE06 single point, 4 runs (172 atoms): 788 to 1,011 s each on 16 vCPUs (AMD EPYC)."]}